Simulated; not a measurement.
{"title": "On LaCl₃(10-10), Zn(C₂H₅)₂ hands one C₂H₅ to one La atom, and leaves with one of the surface's halogen atoms", "sort": "barrier of a ligand exchange", "process": "A model of a step in thermal atomic layer etching. Materials and reagents are varied systematically, so this pair needn't be a known or workable etch.", "equation": "Cl* + Zn(C₂H₅)₂ → C₂H₅* + ZnCl(C₂H₅)", "notation": "A star marks what is bound to the surface. Each gas is the one written molecule, though some would condense or form dimers, as those of Al and Ga do strongly.", "surface": "LaCl₃(10-10). The reacting atom is one of the top La atoms, chosen for its low coordination. It starts with 8 Cl as neighbours, of which no Cl is terminal. Only paths that hand the ligand to that atom were searched.", "series": [{"series": "On chlorides, heavier halides and chlorinated surfaces, Zn(C₂H₅)₂ hands one C₂H₅ to a metal atom, and leaves with one of the surface's halogen atoms", "what_changes": "the surface", "here": "LaCl₃(10-10)"}], "method": {"slab": "The slab was cut from the crystal, at r²SCAN+rVV10's lattice, as a stoichiometric and nonpolar one whose ending the learned potential PET-MAD chose. Both its sides were relaxed in r²SCAN+rVV10 before its lowest atoms were held. For this record DFT relaxed all but the 24 held atoms of the slab's 96 (La₂₄Cl₇₂), in a periodic cell of 14.92 by 15.09 Å at 60° (1.96 nm²) that is 30 Å high.", "dft": "Plane-wave PAW DFT, with a cutoff of 510 eV (around which the plane waves fade out), the Γ point alone, Gaussian smearing of 0.02 eV and a dipole correction. Each gas is one molecule in a box, at the same cutoff. Structures were converged on r²SCAN+rVV10's own forces, to 0.03 eV/Å unless a doubt says otherwise, by our optimiser, in which a learned potential only chooses the next point. Each energy is then a single point with a search for lower electronic states, magnetic ones included. The values in HSE06-D3(BJ), rev-vdW-DF2, RPBE and ωB97M-V are such single points on r²SCAN+rVV10's structures, and not those methods' own minima or saddles. RPBE has no dispersion term, so can put a state that dispersion binds, as it does a large adsorbed molecule, far too high.", "search": "Paths were searched with the potential PET-MAD (PET-MAD-S 1.6, learned from r²SCAN without spin), with D3(BJ) added. From 32 choices of reacting atoms it relaxed 253 poses with the bonds half made, tried to climb from 55 of them to saddles, and drove the bonds from 20 other starts, and found 31 paths, repeats included. 4 of the lowest paths were then tried in DFT. The record gives one that runs downhill from the gas if there is one, and otherwise the lowest, preferring those without side reactions. Each saddle has a negative curvature in DFT, and was followed down on both sides. A lower path, or another reaction altogether, may exist. Any barrier between the gas and the path's start wasn't searched for in DFT. Where a path's products lie above its saddle, it was ranked mostly by their energy in the potential. The potential also searched for deeper bound states, from about 30 starts in which the ligand had already passed. In r²SCAN+rVV10, none had a rise to the products over 0.1 eV above the path's largest.", "zero_point_terms": "They are harmonic, from the vibrations of 19 atoms at and around the reacting bonds, with all the others held.", "warnings": "The optimiser's points go through the program's interface for dynamics, which can warn of a trajectory's energy whenever the search jumps to an unrelated structure. A real change of electronic state at a given structure shows against its single point, and is then listed as a doubt."}, "known_errors": ["This sort missed our check against the temperatures at which chlorosilanes begin to exchange Cl for F on fluoride powders, which tests only an order. Over 14 cases, the path's highest point over the free reagent in r²SCAN+rVV10 put 16 of 22 like pairs (73%) in the measured order, where the mark was 75% and chance gives 50%. No other reagent or sort of surface was tested. Si(CH₃)₄, which doesn't react, lay above SiCl₄ on 5 of the 5 fluorides that have both values, where the mark was 5 of 6. No single step's measured barrier was found.", "A search with twice the effort and another seed led DFT to a highest saddle or a product over 0.1 eV lower in 8 of 28 repeated cases (by up to 1.19 eV), and to another sort of outcome in 3. On bare oxides alone, it found a lower one in 4 of 7. A finer k-mesh changed 14 cases' energies by 0.003 eV on average (0.4% of their mean size), and by at most 0.01.", "Molecules and crystals passed our check of the changes between like cases, against measured or tabulated enthalpies, which include the vibrations that these energies lack. r²SCAN+rVV10's mean errors, with their shares of the enthalpies' mean size, were 0.17 eV (5%) for 19 sublimations of halides, 0.10 eV (9%) for 13 gaseous dimers and adducts, 0.31 eV (33%) for 9 gas reactions that each exchange two to four F for Cl (half of it from InF₃ alone) and 0.33 eV (35%) for 4 reactions that form gaseous acetylacetonates. In the first two groups its values mostly lie above the enthalpies. On r²SCAN+rVV10's structures the four shares were 4, 8, 50 and 52% in HSE06-D3(BJ); 11, 10, 39 and 46% in rev-vdW-DF2; 43, 42, 41 and 53% in RPBE; 4, 5, 35 and 24% in ωB97M-V.", "Energies are electronic ones, extrapolated to no smearing, with no zero-point, thermal or entropy terms and no spin–orbit coupling. They hold for this slab and coverage, and the slab's size wasn't varied for this case."], "doubts": ["Some of these results are doubtful; see the notes after them."], "reacting_bonds": {"site_and_mechanism": "Zn goes to a bridging Cl of the same La atom", "bonds_to_form": ["C105–La22", "Zn97–Cl57"], "bonds_to_break": ["Zn97–C105"], "bonds_free_to_break_or_stay": ["Cl57–La22"]}, "outcome": "One saddle was found on the path. The step's largest rise is from the adsorbed complex to the products apart.", "values": [{"quantity": "barrier", "definition": "The energy of the saddle less that of the adsorbed complex. The path itself starts 0.08 eV above the latter, and no barrier between those two was calculated.", "eV": {"r²SCAN+rVV10": 1.31, "HSE06-D3(BJ)": 1.24, "rev-vdW-DF2": 1.32, "RPBE": 0.98, "ωB97M-V": 1.51}, "agreement": "The slab's 4 methods with dispersion span 0.27 eV, or 21% of r²SCAN+rVV10's value.", "zero_point_term_to_add_eV": {"r²SCAN+rVV10": -0.06}}, {"quantity": "saddle's energy from the gas", "definition": "The energy of the saddle less that of the reactants apart. It's negative where the saddle lies below the gas's level.", "eV": {"r²SCAN+rVV10": 0.4, "HSE06-D3(BJ)": 0.29, "rev-vdW-DF2": 0.59, "RPBE": 1.38, "ωB97M-V": 0.53}, "agreement": "The slab's 4 methods with dispersion agree on the sign, and span 0.30 eV, or 75% of r²SCAN+rVV10's value. RPBE, without dispersion, has the same sign as r²SCAN+rVV10.", "zero_point_term_to_add_eV": {"r²SCAN+rVV10": -0.02}}, {"quantity": "reverse barrier", "definition": "The energy of the saddle less that of the path's end.", "eV": {"r²SCAN+rVV10": 0.41, "HSE06-D3(BJ)": 0.36, "rev-vdW-DF2": 0.43, "RPBE": 0.02, "ωB97M-V": 0.55}, "agreement": "The slab's 4 methods with dispersion span 0.19 eV, or 46% of r²SCAN+rVV10's value.", "zero_point_term_to_add_eV": {"r²SCAN+rVV10": -0.03}}, {"quantity": "largest rise", "definition": "Each method's own largest rise from one state to a later one, between the reactants and the products, among the states that it calculated. In r²SCAN+rVV10 it's from the adsorbed complex to the products apart.", "eV": {"r²SCAN+rVV10": 1.9, "HSE06-D3(BJ)": 1.97, "rev-vdW-DF2": 1.73, "RPBE": 1.38, "ωB97M-V": 2.01}, "agreement": "The slab's 4 methods with dispersion span 0.28 eV, or 15% of r²SCAN+rVV10's value.", "zero_point_term_to_add_eV": {"r²SCAN+rVV10": -0.06}}, {"quantity": "adsorption energy", "definition": "The energy of the adsorbed complex less that of the reactants apart. It's negative where the gas binds, before it reacts. Only places near the reacting sites were searched.", "eV": {"r²SCAN+rVV10": -0.9, "HSE06-D3(BJ)": -0.96, "rev-vdW-DF2": -0.73, "RPBE": 0.4, "ωB97M-V": -0.98}, "agreement": "The slab's 4 methods with dispersion agree on the sign, and span 0.25 eV, or 28% of r²SCAN+rVV10's value. RPBE, without dispersion, has the opposite sign to r²SCAN+rVV10.", "zero_point_term_to_add_eV": {"r²SCAN+rVV10": 0.04}}, {"quantity": "reaction energy", "definition": "The energy of the products apart less that of the reactants apart. It's negative where the step releases energy. The surface after was relaxed from this path's end, and may not be in its lowest form.", "eV": {"r²SCAN+rVV10": 1.0, "HSE06-D3(BJ)": 1.01, "rev-vdW-DF2": 1.0, "RPBE": 1.17, "ωB97M-V": 1.02}, "agreement": "The slab's 4 methods with dispersion agree on the sign, and span 0.02 eV, or 2% of r²SCAN+rVV10's value. RPBE, without dispersion, has the same sign as r²SCAN+rVV10.", "zero_point_term_to_add_eV": {"r²SCAN+rVV10": -0.02}}, {"quantity": "reaction energy before anything leaves", "definition": "The energy of the path's end less that of the reactants apart.", "eV": {"r²SCAN+rVV10": 0.0, "HSE06-D3(BJ)": -0.07, "rev-vdW-DF2": 0.16, "RPBE": 1.36, "ωB97M-V": -0.02}, "agreement": "The slab's 4 methods with dispersion disagree on the sign, and span 0.23 eV.", "zero_point_term_to_add_eV": {"r²SCAN+rVV10": 0.01}}, {"quantity": "desorption energy of what leaves", "definition": "The energy of the products apart less that of the path's end. It includes the surface's relaxation afterwards, and no barrier to it was searched for.", "eV": {"r²SCAN+rVV10": 1.0, "HSE06-D3(BJ)": 1.08, "rev-vdW-DF2": 0.83, "RPBE": -0.19, "ωB97M-V": 1.04}, "agreement": "The slab's 4 methods with dispersion agree on the sign, and span 0.25 eV, or 25% of r²SCAN+rVV10's value. RPBE, without dispersion, has the opposite sign to r²SCAN+rVV10.", "zero_point_term_to_add_eV": {"r²SCAN+rVV10": -0.03}}], "rate_constants": {"about": "log₁₀ of rates in s⁻¹ over one saddle at one site, by harmonic transition-state theory. Each takes its method's energies, and r²SCAN+rVV10's quantum vibrations of the atoms that the zero-point terms cover, with those under 50 cm⁻¹ raised to that. The spread is that of the methods with dispersion. It isn't the whole error, since tunnelling, other paths, anharmonic motion and the other atoms' entropy are left out. None is given where a barrier is too low for the theory, or from a molecule that the method binds by under 3kT. They haven't been checked against measurements, and aren't rates of growth or etching.", "tables": [{"of": "From the gas over the saddle. It's for a free site and an ideal gas at 1 Torr, and holds while adsorbed molecules mostly desorb again. None is given where they would mostly fill the site. The products lie above this saddle, so the whole step can be far slower.", "rates": [{"celsius": 150, "log10_per_second": {"r²SCAN+rVV10": -4.7, "HSE06-D3(BJ)": -3.3, "rev-vdW-DF2": -6.9, "RPBE": -16.3, "ωB97M-V": -6.2}, "spread_in_decades": 3.6}, {"celsius": 250, "log10_per_second": {"r²SCAN+rVV10": -3.6, "HSE06-D3(BJ)": -2.5, "rev-vdW-DF2": -5.5, "RPBE": -13.1, "ωB97M-V": -4.8}, "spread_in_decades": 3.0}, {"celsius": 350, "log10_per_second": {"r²SCAN+rVV10": -2.9, "HSE06-D3(BJ)": -1.9, "rev-vdW-DF2": -4.4, "RPBE": -10.8, "ωB97M-V": -3.9}, "spread_in_decades": 2.5}]}, {"of": "From the adsorbed complex over the saddle. The molecule can desorb instead, so this doesn't rank gases by how readily they react. The products lie above this saddle, so the whole step can be far slower.", "rates": [{"celsius": 150, "log10_per_second": {"r²SCAN+rVV10": -2.0, "HSE06-D3(BJ)": -1.2, "rev-vdW-DF2": -2.2, "RPBE": null, "ωB97M-V": -4.5}, "spread_in_decades": 3.3}, {"celsius": 250, "log10_per_second": {"r²SCAN+rVV10": 0.9, "HSE06-D3(BJ)": 1.5, "rev-vdW-DF2": 0.8, "RPBE": null, "ωB97M-V": -1.1}, "spread_in_decades": 2.6}, {"celsius": 350, "log10_per_second": {"r²SCAN+rVV10": 2.9, "HSE06-D3(BJ)": 3.4, "rev-vdW-DF2": 2.8, "RPBE": null, "ωB97M-V": 1.2}, "spread_in_decades": 2.2}]}, {"of": "Backwards from the path's end over the saddle. The molecule can desorb instead, so this doesn't rank gases by how readily they react.", "rates": [{"celsius": 150, "log10_per_second": {"r²SCAN+rVV10": 8.5, "HSE06-D3(BJ)": 9.1, "rev-vdW-DF2": 8.3, "RPBE": null, "ωB97M-V": 6.8}, "spread_in_decades": 2.3}, {"celsius": 250, "log10_per_second": {"r²SCAN+rVV10": 9.5, "HSE06-D3(BJ)": 9.9, "rev-vdW-DF2": 9.2, "RPBE": null, "ωB97M-V": 8.1}, "spread_in_decades": 1.8}, {"celsius": 350, "log10_per_second": {"r²SCAN+rVV10": 10.1, "HSE06-D3(BJ)": 10.4, "rev-vdW-DF2": 9.9, "RPBE": null, "ωB97M-V": 8.9}, "spread_in_decades": 1.5}]}]}, "notes": ["Where two minima follow each other on the path, the saddle between them wasn't located. They can differ in conformation or in bonding.", "The potential also found a route to the products apart with no saddle, whose top it puts at +1.0 eV, so the gas may be able to leave without crossing this one."], "states": {"about": "All of these are r²SCAN+rVV10's, unless a key names another method. An atom's number is its place in the cell, and a bonded neighbour is any atom within about 1.3 times the sum of the covalent radii, which at a saddle can be a mere contact. Energies count from the surface before the step, with any arriving gas far away. An imaginary wavenumber is from DFT's curvature along a direction that the optimiser's model gave, so its size is a lower limit. A slab's gap and edges are those of the whole thin slab at its k-points, surface states and underside included, so they aren't the material's own. Where a molecule has no bound empty level, its LUMO is a state of its box. The dipole is the whole cell's, and is positive where its positive end is on top.", "in_order": [{"state": "the surface before the step", "is": "a minimum", "lengths_Å": {"Cl57–La22": 3.0}, "bonded_neighbours_Å": {"La22": "8 Cl at 2.87 to 3.00", "Cl57": "La17 2.95, La22 3.00, La14 3.00"}, "bader_charges_e": {"La22": 2.14, "Cl57": -0.72}, "gap_eV": {"r²SCAN+rVV10": 4.34, "HSE06-D3(BJ)": 5.71}, "band_edges_from_the_vacuum_eV": {"r²SCAN+rVV10": {"highest_filled": -8.01, "lowest_empty": -3.68}, "HSE06-D3(BJ)": {"highest_filled": -8.57, "lowest_empty": -2.87}}, "dipole_e_Å": -0.01}, {"state": "the arriving gas", "is": "a molecule of ZnC₄H₁₀", "lengths_Å": {"Zn97–C105": 1.93}, "bonded_neighbours_Å": {"Zn97": "C98 1.93, C105 1.93", "C105": "H107 1.10, H108 1.10, C106 1.53, Zn97 1.93"}, "bader_charges_e": {"Zn97": 0.78, "C105": -0.31}, "homo_lumo_gap_eV": {"r²SCAN+rVV10": 5.2, "HSE06-D3(BJ)": 5.56}}, {"state": "the adsorbed complex", "is": "a minimum off the path, the lowest that was found with the gas whole, which may lie at another site", "energy_eV": -0.9, "lengths_Å": {"Zn97–C105": 1.94, "H107–La14": 2.64, "H108–La14": 2.65}, "bonded_neighbours_Å": {"La14": "H107 2.64, H108 2.65, 8 Cl at 2.90 to 3.05, C105 3.10", "Zn97": "C98 1.93, C105 1.94", "C105": "H108 1.10, H107 1.10, C106 1.53, Zn97 1.94, La14 3.10", "H107": "C105 1.10, La14 2.64", "H108": "C105 1.10, La14 2.65"}, "bader_charges_e": {"La14": 2.14, "Zn97": 0.83, "C105": -0.32, "H107": -0.07, "H108": -0.06, "sum over the atoms from the gas": 0.05}, "gap_eV": {"r²SCAN+rVV10": 2.82, "HSE06-D3(BJ)": 4.13}, "dipole_e_Å": 0.31, "other_bonds_since_the_reactants": "La14–C105, La14–H107 and La14–H108 formed"}, {"state": "the path's start", "is": "a minimum", "energy_eV": -0.82, "lengths_Å": {"C105–La22": 3.5, "Zn97–Cl57": 2.81, "Zn97–C105": 1.95, "Cl57–La22": 3.01}, "other_bonds_since_the_reactants": "La14–H101 and La22–H108 formed"}, {"state": "intermediate 1", "is": "a minimum", "energy_eV": -0.8, "lengths_Å": {"C105–La22": 3.51, "Zn97–Cl57": 2.79, "Zn97–C105": 1.95, "Cl57–La22": 3.0}, "other_bonds_since_the_reactants": "La14–H101 and La22–H108 formed"}, {"state": "the saddle", "is": "a saddle", "energy_eV": 0.4, "lengths_Å": {"C105–La22": 2.51, "Zn97–Cl57": 2.49, "Zn97–C105": 2.77, "Cl57–La22": 3.11}, "angles_deg": {"Zn97–C105–La22": 105, "Cl57–La22–C105": 74, "C105–Zn97–Cl57": 81, "La22–Cl57–Zn97": 96}, "imaginary_wavenumber_per_cm": 61, "bonded_neighbours_Å": {"La22": "C105 2.51, Cl76 2.93, Cl77 2.94, Cl89 2.95, Cl65 3.03, Cl75 3.04, Cl56 3.05, Cl57 3.11", "Cl57": "Zn97 2.49, La17 3.08, La14 3.09, La22 3.11", "Zn97": "C98 1.93, Cl85 2.29, Cl57 2.49", "C105": "H108 1.10, H107 1.11, C106 1.53, La22 2.51"}, "bader_charges_e": {"La22": 2.06, "Cl57": -0.73, "Zn97": 0.94, "C105": -0.41}, "gap_eV": {"r²SCAN+rVV10": 2.06, "HSE06-D3(BJ)": 3.41}, "dipole_e_Å": 0.05, "other_bonds_since_the_reactants": "Cl85–Zn97 formed, and La22–Cl85 parted"}, {"state": "intermediate 2", "is": "a minimum", "energy_eV": 0.39, "lengths_Å": {"C105–La22": 2.47, "Zn97–Cl57": 2.53, "Zn97–C105": 2.96, "Cl57–La22": 3.18}, "other_bonds_since_the_reactants": "Cl85–Zn97 formed, and La22–Cl85 parted"}, {"state": "the path's end", "is": "a minimum", "energy_eV": 0.0, "lengths_Å": {"C105–La22": 2.66, "Zn97–Cl57": 2.6, "Zn97–C105": 3.84, "Cl57–La22": 2.96}, "bonded_neighbours_Å": {"La22": "H110 2.49, C105 2.66, C106 2.95, Cl77 2.89, Cl56 2.89, Cl89 2.93, Cl57 2.96, Cl65 2.98, Cl75 3.00, Cl76 3.08", "Cl57": "Zn97 2.60, La22 2.96, La17 3.01, La14 3.03", "Zn97": "C98 1.93, Cl85 2.19, Cl57 2.60", "C105": "H108 1.10, H107 1.10, C106 1.53, La22 2.66, La14 2.88"}, "bader_charges_e": {"La22": 2.08, "Cl57": -0.73, "Zn97": 0.92, "C105": -0.45}, "gap_eV": {"r²SCAN+rVV10": 2.91, "HSE06-D3(BJ)": 4.21}, "dipole_e_Å": 0.37, "other_bonds_since_the_reactants": "La14–C105, La14–H107, La22–C106, La22–H110 and Cl85–Zn97 formed, and La22–Cl85 parted"}, {"state": "the surface after the step", "is": "a minimum", "lengths_Å": {"C105–La22": 2.66}, "bonded_neighbours_Å": {"La22": "H110 2.50, C105 2.66, C106 3.00, Cl56 2.91, Cl77 2.91, Cl89 2.93, Cl65 2.96, Cl85 2.98, Cl75 3.04, Cl76 3.10", "C105": "H108 1.10, H107 1.11, C106 1.53, La22 2.66, La14 2.84"}, "bader_charges_e": {"La22": 2.09, "C105": -0.45}, "gap_eV": {"r²SCAN+rVV10": 2.98, "HSE06-D3(BJ)": 4.28}, "band_edges_from_the_vacuum_eV": {"r²SCAN+rVV10": {"highest_filled": -6.38, "lowest_empty": -3.4}, "HSE06-D3(BJ)": {"highest_filled": -6.87, "lowest_empty": -2.59}}, "dipole_e_Å": 0.29, "other_bonds_since_the_reactants": "La14–C105, La14–H107, La17–Cl85, La22–C106 and La22–H110 formed"}, {"state": "the leaving gas", "is": "a molecule of ZnC₂H₅Cl", "lengths_Å": {"Zn97–Cl57": 2.08}, "bonded_neighbours_Å": {"Cl57": "Zn97 2.08", "Zn97": "C98 1.91, Cl57 2.08"}, "bader_charges_e": {"Cl57": -0.61, "Zn97": 0.89}, "homo_lumo_gap_eV": {"r²SCAN+rVV10": 6.1, "HSE06-D3(BJ)": 6.58}}]}, "structures": {"about": "Positions in Å of the reacting groups and the atoms that hold them, with the vacuum along +z. The minima and saddles are r²SCAN+rVV10's. The slab is periodic in its plane, so two bonded atoms may be printed a cell apart.", "the path's start": "La14 18.66 9.80 16.29; La17 22.41 12.02 14.06; La22 18.66 14.24 16.28; Cl57 20.68 12.03 16.45; Cl85 17.63 12.03 17.86; Zn97 20.04 12.03 19.19; C98 20.10 10.10 19.44; C99 19.07 9.59 20.45; H100 21.11 9.84 19.76; H101 20.02 9.50 18.51; H102 18.05 9.82 20.15; H103 19.23 10.06 21.43; H104 19.13 8.51 20.60; C105 20.26 13.96 19.38; C106 21.73 14.40 19.44; H107 19.73 14.27 20.28; H108 19.76 14.58 18.60; H109 22.29 14.09 18.55; H110 22.23 13.94 20.30; H111 21.84 15.48 19.54", "the saddle": "La14 18.62 9.58 16.18; La17 22.37 12.03 14.08; La22 18.69 14.40 16.45; Cl57 20.57 11.94 16.57; Cl85 18.41 10.55 18.79; Zn97 20.44 11.60 19.03; C98 22.07 11.61 20.07; C99 21.85 11.60 21.58; H100 22.63 12.50 19.76; H101 22.65 10.75 19.75; H102 21.32 10.71 21.91; H103 21.28 12.47 21.92; H104 22.81 11.62 22.11; C105 19.22 14.08 18.88; C106 20.47 14.81 19.39; H107 19.16 13.06 19.32; H108 18.33 14.53 19.35; H109 20.37 15.88 19.26; H110 21.38 14.51 18.85; H111 20.67 14.63 20.45", "the path's end": "La14 18.70 9.90 16.38; La17 22.45 12.03 14.05; La22 18.58 14.13 16.22; Cl57 20.74 12.13 16.52; Cl85 20.13 9.87 18.97; Zn97 21.36 11.68 19.01; C98 22.39 13.15 19.72; C99 21.60 14.45 19.91; H100 23.21 13.30 19.02; H101 22.84 12.82 20.66; H102 20.76 14.34 20.59; H103 21.22 14.83 18.96; H104 22.25 15.23 20.31; C105 17.74 12.19 17.84; C106 18.39 13.03 18.95; H107 17.52 11.21 18.29; H108 16.73 12.57 17.63; H109 17.69 13.60 19.56; H110 19.13 13.80 18.62; H111 18.97 12.40 19.62"}, "notes_on_the_results": {"doubts": ["The highest saddle lies 0.8 eV above the top of the potential's best path. Either the potential is that far off here, or DFT has lost a lower route."]}, "run_times": ["search for a molecule's low forms with the learned potential OrbMol-v2, 2 runs (9 to 15 atoms): 14 to 43 s each on 8 vCPUs (AMD EPYC).", "search for the step's paths with the learned potential PET-MAD and D3(BJ) (111 atoms): 4,088 s on 16 vCPUs (AMD EPYC).", "r²SCAN+rVV10 relaxation, with the learned potential PET-MAD choosing the steps, 12 runs (96 to 111 atoms): 42 to 630 s each on 16 vCPUs (AMD EPYC, Intel Xeon).", "r²SCAN+rVV10 single point, with a search for lower electronic states, 17 runs (96 to 111 atoms): 62 to 588 s each on 16 vCPUs (AMD EPYC, Intel Xeon).", "r²SCAN+rVV10 relaxation of a molecule in the DFT code, with the learned potential PET-MAD choosing the steps, 3 runs (9 to 15 atoms): 23 to 28 s each on 8 vCPUs (AMD EPYC, Intel Xeon).", "r²SCAN+rVV10 single point of a molecule in the DFT code, with a search for lower electronic states, 5 runs (9 to 15 atoms): 29 to 53 s each on 8 vCPUs (AMD EPYC, AMD EPYC 9755).", "r²SCAN+rVV10 search for saddles and their ends in the DFT code, with the learned potential PET-MAD choosing the steps (111 atoms): 4,463 s on 16 vCPUs (Intel Xeon).", "rev-vdW-DF2 single point of a molecule in the DFT code, with a search for lower electronic states, 4 runs (9 to 15 atoms): 22 to 42 s each on 8 vCPUs (AMD EPYC, AMD EPYC 9755, Intel Xeon).", "RPBE single point of a molecule in the DFT code, with a search for lower electronic states, 4 runs (9 to 15 atoms): 18 to 23 s each on 8 vCPUs (AMD EPYC, Intel Xeon).", "HSE06-D3(BJ) single point of a molecule in the DFT code, with a search for lower electronic states, 2 runs (9 to 15 atoms): 29 to 32 s each on 8 vCPUs (AMD EPYC, Intel Xeon).", "ωB97M-V single point of a molecule in the DFT code, with a search for lower electronic states, 2 runs (9 to 15 atoms): 116 to 130 s each on 8 vCPUs (AMD EPYC, Intel Xeon).", "rev-vdW-DF2 single point, with a search for lower electronic states, 3 runs (96 to 102 atoms): 66 to 112 s each on 16 vCPUs (AMD EPYC, Intel Xeon).", "RPBE single point, with a search for lower electronic states, 3 runs (96 to 102 atoms): 40 to 153 s each on 16 vCPUs (AMD EPYC, Intel Xeon).", "HSE06-D3(BJ) single point, with a search for lower electronic states, 2 runs (96 to 102 atoms): 20 s each on one H100.", "ωB97M-V single point, with a search for lower electronic states, 3 runs (96 to 102 atoms): 44 to 59 s each on one H100.", "rev-vdW-DF2 single points on 4 structures in the DFT code, with a search for lower electronic states (111 atoms): 477 s on 16 vCPUs (Intel Xeon).", "RPBE single points on 4 structures in the DFT code, with a search for lower electronic states (111 atoms): 405 s on 16 vCPUs (Intel Xeon 6975P-C).", "HSE06-D3(BJ) single points on 4 structures in the DFT code, with a search for lower electronic states (111 atoms): 81 s on one H100.", "ωB97M-V single points on 4 structures in the DFT code, with a search for lower electronic states (111 atoms): 214 s on one H100.", "r²SCAN+rVV10 force constants by finite differences in the DFT code, 5 runs (96 to 111 atoms): 568 to 2,514 s each on 16 vCPUs (Intel Xeon, Intel Xeon 6975P-C).", "r²SCAN+rVV10 force constants by finite differences in the DFT code, 2 runs (9 to 15 atoms): 385 to 650 s each on 8 vCPUs (Intel Xeon).", "search for bound states with the learned potential PET-MAD and D3(BJ) (111 atoms): 405 s on 16 vCPUs (AMD EPYC).", "HSE06-D3(BJ) single point, with a search for lower electronic states (96 atoms): 18 s on one H200.", "search for low forms with the learned potential PET-MAD and D3(BJ) (102 atoms): 1,155 s on 16 vCPUs (AMD EPYC).", "r²SCAN+rVV10 relaxation of a molecule in the DFT code, with the learned potential OrbMol-v2 choosing the steps, 2 runs (9 to 15 atoms): 18 to 21 s each on 16 vCPUs (AMD EPYC).", "HSE06-D3(BJ) single point of a molecule in the DFT code, with a search for lower electronic states, 2 runs (9 to 15 atoms): 13 to 14 s each on one H200.", "ωB97M-V single point of a molecule in the DFT code, with a search for lower electronic states, 2 runs (9 to 15 atoms): 20 to 21 s each on one H200."]}